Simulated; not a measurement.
{"formula": "Ba8SrMg4H", "space_group": "I4/m", "property": "electric field gradients and quadrupole couplings", "method": {"name": "r²SCAN", "program": "dft", "known_error": "In our tests on 74 crystals, 83 quadrupole couplings of various elements lay typically 10% from the measured ones, and within 25% four times in five, though small ones can be far off."}, "notes": ["The gradients are for atoms at rest. Vzz is the tensor's principal value of largest size. A coupling is the size of eQVzz/h, for the isotope's tabulated quadrupole moment Q (Stone, IAEA, INDC(NDS)-0833, 2021). A site's number counts its element's sites in the structure's order.", "Our tests had no ²H."], "caution": "Some of these results are doubtful; see the notes after them.", "structure": {"cell": {"a": 14.26, "c": 6.229}, "sites": [["Ba", "8h", 0.1076, 0.3701, 0], ["Ba", "8h", 0.321, 0.5993, 0], ["Sr", "2a", 0, 0, 0], ["Mg", "8h", 0.1118, 0.7675, 0], ["H", "2b", 0, 0, 0.5]], "relaxed_in": "r²SCAN", "starting_structure": "a calculated one, made by putting other elements into a structure from the Materials Project or the Crystallography Open Database and relaxing it with the learned potential PET-OMat"}, "values": {"sites": {"Ba1": {"Vzz_1e21_V_per_m2": -2.11, "asymmetry": 0.11, "isotope": "137Ba", "quadrupole_coupling_size_MHz": 12.0, "highest_NQR_line_MHz": 6.02}, "Ba2": {"Vzz_1e21_V_per_m2": 4.38, "asymmetry": 0.61, "isotope": "137Ba", "quadrupole_coupling_size_MHz": 25.0, "highest_NQR_line_MHz": 13.2}, "Sr": {"Vzz_1e21_V_per_m2": 6.85, "asymmetry": 0.0, "isotope": "87Sr", "quadrupole_coupling_size_MHz": 50.6, "highest_NQR_line_MHz": 8.43}, "Mg": {"Vzz_1e21_V_per_m2": 0.4, "asymmetry": 0.38, "Vzz_axis": "at right angles to c", "isotope": "25Mg", "quadrupole_coupling_size_MHz": 1.94, "highest_NQR_line_MHz": 0.567}, "H": {"Vzz_1e21_V_per_m2": -0.1, "asymmetry": 0.0, "isotope": "2H", "quadrupole_coupling_size_MHz": 0.0072, "highest_NQR_line_MHz": 0.0054}}}, "ground_state": {"method": "r²SCAN", "program": "dft", "energy_above_hull_meV_per_atom": 46, "magnetic_order": "none"}, "notes_on_the_results": {"notes": ["At Ba1, Ba2, Sr and H, a coarser mesh of k-points may change the gradient by up to a quarter, or by 0.04 × 10²¹ V/m² where it is small.", "The remaining notes are on the crystal's structure and ground state.", "No moments are counted, by the atomic spheres and the net moment, but the run that gives the ground state's energy is spin-polarised, which the real crystal may not be. Its spin density's absolute value adds up to 0.24 μB per atom. Other results here may be for a state without spin."]}, "run_times": {"this_property": ["r²SCAN single point with electric field gradients, 2 runs (14 atoms): 7 s (160 k-points) and 32 s (320 k-points) on 16 vCPUs."]}}